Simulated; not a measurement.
{"step": "cyclo[C(CH3)CH(O)CHCCH]* → cyclo[C(CH3)CCCHCH(O)]* + H*", "face": "Ir(100)", "about": "Part of a network of reactions for the thermal atomic layer deposition of Ir on itself. The slab was cut from the crystal at rev-vdW-DF2's lattice (a = 3.859 Å), and is 7.7 Å thick, with its lowest 60% of atoms held. In rev-vdW-DF2 its surface energy is 22% above that of the lowest face that was tried, (111). In rev-vdW-DF2's tests of this slab with Cl, CO and an adatom, a finer k-mesh than the energies' moved an energy of adsorption by up to 0.009 eV (0.5%), a wider cell (where the site was the same) by 0.02 eV (0.9%), and more held layers by 0.06 eV (3.3%), where the percentages are of those energies' mean size. This face is as it was cut. A real clean Ir(100) takes on a denser, nearly hexagonal top layer, which many adsorbates undo, and which wasn't calculated.", "method": "Plane-wave PAW DFT in our DFT code. rev-vdW-DF2 made the structures and vibrations, from starts that learned potentials proposed, and r²SCAN+rVV10, optB88-vdW and RPBE are single points on those structures. optB88-vdW is close kin to rev-vdW-DF2, so their agreement shows little, and RPBE has no dispersion, so it binds large fragments too weakly. A star marks what is adsorbed. Each fragment is alone in its cell on a clean face, where a film that grows is crowded and rough. Energies are electronic, with no zero-point energy unless they say so. The slab is Ir80, with its lowest 48 atoms held, in a cell of 1.19 nm² by 25 Å, with a dipole correction. Its k-mesh is 2×2 shifted for structures and 3×3 shifted for energies, which are extrapolated from a Gaussian smearing of 0.2 eV. Each energy had a search for lower electronic states. rev-vdW-DF2's also tested for a magnet, and the other methods have spin only where it found one. Wavenumbers are with the slab held still, so by the reduced mass the stretch of a bond to one of its atoms is too low, by up to about half where that atom is much the lighter. Reactants and products are each at their lowest found, and apart, from runs that aren't among those timed here. Atoms count as bonded within 1.22 times the sum of their covalent radii plus 0.1 Å, and hollows of different stacking aren't told apart.", "search": "The learned potential PET-MAD began 18 scans and 40 guesses with the bonds half made, and refined the lowest, which it also tried at 24 other places. Another learned potential climbed from 32 copies of the lowest tops. DFT tried 1 of the lowest paths, and a lower one may exist. Moves between sites and conformers are taken to be faster than the step. One calculator jumped between all these structures, which is the likely cause of any warning on its trajectory's energy.", "known_errors": ["Against 15 barriers of small molecules on Ru, Rh, Ir and NiAl, derived from measurements (three are those of functionals that match molecular beams, one of them RPBE), the mean absolute error was 0.41 eV (46% of the mean size) in rev-vdW-DF2, 0.50 (55%) in r²SCAN+rVV10, 0.35 (39%) in optB88-vdW and 0.16 (18%) in RPBE. On average rev-vdW-DF2 put the 7 from the gas 0.56 eV (77%) too low, the 5 splittings on the surface 0.29 eV (31%) too low and the 3 recombinations 0.28 eV (22%) too high. In rev-vdW-DF2, 29 differences between them of over 0.2 eV (0.87 on average) were 58% off, and 86% had the right sign. So rev-vdW-DF2 missed our pass mark (0.2 eV and 25%, with differences under 50% off and 85% right in sign). RPBE met it. Trends between faces are barely tested. No measured case had a halogen, a precursor or a large ligand, or was on Mo or a silicide.", "A random 162 steps were searched again on PET-MAD alone, about three times as hard and from another seed. In rev-vdW-DF2 its top was over 0.1 eV lower (about 14% of a typical barrier) in 24, and that much higher in 11. Only 10 of the lower ones were converged saddles that lead to the products, and those were at most 0.5 eV lower.", "As a test of the program alone, VASP made r²SCAN+rVV10 single points on the same structures for 1099 steps of smaller fragments without spin. Its barriers differed from our DFT code's by a mean 0.004 eV (0.6% of their mean size), and by at most 0.03."], "outcome": "The top is a saddle that was converged on DFT's forces, with a negative curvature along its mode. DFT relaxations from its two sides gave the structures before and after it. Those could stop at 0.05 eV/Å, so either may be a shelf and no true minimum.", "top_above_the_reactants_eV": {"rev-vdW-DF2": 0.48, "r²SCAN+rVV10": 0.47, "optB88-vdW": 0.53, "RPBE": 0.51, "range": "0.06 eV, 12% of their mean size (0.06 eV without RPBE)"}, "reaction_energy_eV": {"rev-vdW-DF2": -0.09, "r²SCAN+rVV10": -0.15, "optB88-vdW": -0.05, "RPBE": -0.05, "range": "0.10 eV, of values near zero (0.10 eV without RPBE)", "signs": "agree"}, "rates": {"about": "By transition-state theory, at kT/h over the highest in free energy of the top and the two sides, with no tunnelling, diffusion or count of equivalent paths. Where two fragments meet, a constant is per site, and is to be multiplied by both coverages. The adsorbate's atoms vibrate harmonically on a rigid slab, with imaginary modes and those under 50 cm⁻¹ raised to that, which understates the entropy of what is loosely bound.", "°C": [200, 300, 400], "forward": {"rev-vdW-DF2_zero_point_change_to_the_top_eV": -0.13, "rev-vdW-DF2_prefactor_over_the_top_at_300_°C_per_s": "9.2e+12", "log10_rate_constant_per_s": {"rev-vdW-DF2": [9.2, 9.9, 10.4], "r²SCAN+rVV10": [9.3, 10.0, 10.5], "optB88-vdW": [8.7, 9.5, 10.1], "RPBE": [8.9, 9.6, 10.2], "range": [0.6, 0.5, 0.4], "range_without_RPBE": [0.6, 0.5, 0.4]}}, "backward": {"rev-vdW-DF2_zero_point_change_to_the_top_eV": -0.01, "rev-vdW-DF2_prefactor_over_the_top_at_300_°C_per_s": "9.2e+12", "log10_rate_constant_per_s": {"rev-vdW-DF2": [7.0, 8.1, 8.8], "r²SCAN+rVV10": [6.4, 7.6, 8.4], "optB88-vdW": [6.9, 8.0, 8.8], "RPBE": [7.1, 8.1, 8.9], "range": [0.7, 0.5, 0.5], "range_without_RPBE": [0.6, 0.5, 0.4]}}}, "in_rev-vdW-DF2": {"apart": {"cyclo[C(CH3)CH(O)CHCCH]*": "C to 1 Ir (×2); C to 2 Ir (×2); O to 2 Ir", "cyclo[C(CH3)CCCHCH(O)]*": "C to 1 Ir (×2); C to 2 Ir (×2); O to 2 Ir", "H*": "H to 2 Ir"}, "along_the_path": {"before": {"eV_against_the_top_on_the_structures_mesh": -0.46, "parting_C6–H7_Å": 1.11, "bonded": "C to 1 Ir (×2); C to 2 Ir (×2); O to 2 Ir"}, "top": {"eV_against_the_top_on_the_structures_mesh": 0.0, "parting_C6–H7_Å": 1.57, "bonded": "C to 1 Ir (×2); C to 2 Ir (×2); H to 1 Ir; O to 2 Ir"}, "after": {"eV_against_the_top_on_the_structures_mesh": -0.57, "parting_C6–H7_Å": 2.94, "bonded": "C to 1 Ir (×2); C to 2 Ir (×2); H to 2 Ir; O to 2 Ir"}}, "at_the_top": {"bonds_to_the_slab_Å": {"C5–Ir(s)": [2.11], "C6–Ir(s)": [2.12, 2.12], "H7–Ir(s)": [1.66], "C8–Ir(s)": [2.06, 2.16], "C9–Ir(s)": [2.09], "O13–Ir(s)": [2.21, 2.21]}, "own_bonds_Å": {"C1–C5": 1.5, "C5–C6": 1.47, "C6–C8": 1.46, "C8–C9": 1.47, "C5–C11": 1.56, "C9–C11": 1.54, "C11–O13": 1.49}, "bader_charge_e": -0.83, "bader_charges_e": {"C1": 0.03, "C5": -0.07, "C6": -0.22, "C8": -0.22, "C9": -0.1, "C11": 0.41, "O13": -0.88}, "work_function_eV": {"clean": 5.81, "with_it": 4.99}, "d_band_centre_of_the_bonded_atoms_when_clean_eV": -2.02, "largest_move_of_a_slab_atom_Å": 0.24, "wavenumbers_cm-1": "865i 141 157 227 230 256 307 328 411 445 463 466 516 558 594 667 764 769 824 858 906 940 1002 1032 1113 1126 1173 1223 1248 1294 1351 1411 1423 1893 2902 2924 2972 3004 3074", "structure_Å": "C1 0.00 0.00 2.98; H2 0.39 1.03 2.95; H3 0.81 -0.68 2.67; H4 -0.27 -0.24 4.02; C5 -1.21 -0.15 2.10; C6 -1.70 -1.40 1.51; H7 -0.95 -2.74 1.86; C8 -3.16 -1.43 1.49; C9 -3.64 -0.17 2.05; H10 -4.58 -0.06 2.59; C11 -2.45 0.74 2.41; H12 -2.46 1.04 3.47; O13 -2.44 2.06 1.71; Ir(s) -1.00 -0.07 0.00; Ir(s) -0.98 -2.92 0.21; Ir(s) -3.85 -0.07 -0.03; Ir(s) -3.82 -2.84 0.14; Ir(s) -3.83 2.60 0.09; Ir(s) -1.03 2.58 0.09"}}, "run_times": ["a search for a fragment's poses with the learned potential PET-MAD (93 atoms): 910 s on 16 vCPUs (Intel Xeon).", "a search for a step's saddles with the learned potential PET-MAD (93 atoms): 2,915 s on 16 vCPUs (Intel Xeon).", "rev-vdW-DF2 search for a saddle and its ends in our DFT code, with the learned potential PET-MAD choosing the steps (93 atoms): 703 s on 16 vCPUs (Intel Xeon).", "rev-vdW-DF2 relaxation of a slab in our DFT code (80 atoms): 58 s on 16 vCPUs (Intel Xeon).", "rev-vdW-DF2 single point on a slab in our DFT code, with a search for lower electronic states, 3 runs (80 to 93 atoms): 29 to 691 s each on 16 vCPUs (AMD EPYC, Intel Xeon).", "r²SCAN+rVV10 single point on a slab in our DFT code, with a search for lower electronic states, 2 runs (80 to 93 atoms): 193 to 663 s each on 16 vCPUs (AMD EPYC, Intel Xeon).", "optB88-vdW single point on a slab in our DFT code, with a search for lower electronic states, 2 runs (80 to 93 atoms): 49 to 106 s each on 16 vCPUs (AMD EPYC).", "RPBE single point on a slab in our DFT code, with a search for lower electronic states, 2 runs (80 to 93 atoms): 51 to 56 s each on 16 vCPUs (AMD EPYC).", "searches for saddles and their ends with a learned potential, and not DFT (93 atoms): 21 s on one shared H100.", "rev-vdW-DF2 force constants of an adsorbate by finite differences in our DFT code, 3 runs (93 atoms): 468 to 1,359 s each on 16 vCPUs (AMD EPYC, Intel Xeon)."]}